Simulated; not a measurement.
{"formula": "SmCrO3", "space_group": "Pnma", "property": "sound speeds, the Debye temperature, and rough estimates of the thermal conductivity", "method": {"name": "Christoffel's equation for sound, starting from the crystal as relaxed in r²SCAN+D4", "program": "dft", "run_in": "r²SCAN+D4", "by_quantity": ["Debye temperature, longitudinal speed of sound, transverse speed of sound: r²SCAN+D4, from the elastic constants"], "in_general": "The elastic constants, from strained cells in the ground state's own method, give the speeds and the Debye temperature. Cahill's model gives the conductivity of a glass, and Slack's formula a rough one for the crystal, with no scattering calculated and the anharmonicity guessed from Poisson's ratio. In our test on 51 measured crystals, with r²SCAN's elastic constants, Slack's was typically off by a factor of 2.6, either way. The ground state's own program gives the stresses. Our own scripts fit the elastic constants to them, and apply the published formulas.", "caveats": ["Our PAW files hold the 4f electrons of Sm in the core, as those of a trivalent ion, so its 4f moments and levels are left out unless a method treats that shell by name."]}, "values": {"longitudinal_sound_speed_of_a_polycrystal_in_km/s": 6.78, "shear_sound_speed_of_a_polycrystal_in_km/s": 3.71, "Debye_mean_of_the_sound_speeds_in_km/s": 4.13, "highest_sound_speed_in_any_direction_in_km/s": 7.1, "lowest_sound_speed_in_any_direction_in_km/s": 3.02, "acoustic_impedance_of_a_polycrystal_in_MRayl": 50.3, "Debye_temperature_from_the_elastic_constants_in_K": 549, "least_lattice_thermal_conductivity_at_300_K_by_Cahill's_model_in_W/(m_K)": 1.28, "lattice_thermal_conductivity_at_300_K_by_Slack's_formula_in_W/(m_K)": 9.2}, "structure": {"cell": {"a": 5.511, "b": 7.621, "c": 5.333}, "sites": [["Sm", "4c", 0.0562, 0.25, 0.4865], ["Cr", "4a", 0, 0, 0], ["O", "4c", 0.4764, 0.25, 0.589], ["O", "8d", 0.2053, 0.5467, 0.7029]], "relaxed_in": "r²SCAN+D4", "starting_structure": "a calculated one from the Materials Project"}, "notes_on_the_results": {"notes": ["Sound, from the elastic constants by the DFT code's r²SCAN+D4: in a polycrystal 6.78 km/s lengthwise and 3.71 in shear, from a bulk modulus of 205 GPa, a shear modulus of 102 GPa and a density of 7.42 g/cm³. Its acoustic impedance is 50.3 MRayl.", "The three waves' speeds in km/s are 6.26, 4.06 and 3.98 along a; 7.10, 3.98 and 3.62 along b; 6.63, 4.06 and 3.62 along c. Over all directions they range from 3.02 to 7.10.", "Debye temperature: 549 K, from a mean speed of 4.13 km/s, which is over the single crystal's directions and weights the slowest waves most.", "Cahill's model gives 1.28 W/(m K) at 300 K for the conductivity that its lattice would have as a glass, which is roughly the least that it could have.", "Slack's formula gives 9.2 W/(m K) at 300 K, for 20 atoms in the primitive cell and a Grüneisen parameter of 1.69, which is only guessed from Poisson's ratio, 0.29. No scattering of phonons was calculated.", "A scan of these strained cells with the program dftd4 found no sharp step in D4."]}, "run_times": {"this_calculation": ["r²SCAN+D4 relaxation in a fixed cell for the elastic constants, 7 runs (20 atoms, 90 k-points, spin-polarised): from 14 s (1 step) to 63 s (4 steps) on 16 vCPUs (Intel Xeon), summing to 4.8 min.", "dftd4, D4 dispersion coefficients under strain (20 atoms): 2 s on 4 vCPUs (Intel Xeon).", "Together these used 77 vCPU-minutes."]}}